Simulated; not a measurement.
{"formula": "BaCu4Ga2", "space_group": "I4/mcm", "property": "electric field gradients and quadrupole couplings", "method": {"name": "r²SCAN", "program": "dft", "known_error": "In our tests on 74 crystals, 83 quadrupole couplings of various elements lay typically 10% from the measured ones, and within 25% four times in five, though small ones can be far off."}, "notes": ["The gradients are for atoms at rest. Vzz is the tensor's principal value of largest size. A coupling is the size of eQVzz/h, for the isotope's tabulated quadrupole moment Q (Stone, IAEA, INDC(NDS)-0833, 2021)."], "caution": "Some of these results are doubtful; see the notes after them.", "values": {"sites": {"Ba": {"Vzz_1e21_V_per_m2": 23.4, "asymmetry": 0.0, "isotope": "137Ba", "quadrupole_coupling_size_MHz": 133, "highest_NQR_line_MHz": 66.6}, "Cu": {"Vzz_1e21_V_per_m2": -2.45, "asymmetry": 0.24, "Vzz_axis": "at 13° to its shortest bond (to Cu)", "isotope": "63Cu", "quadrupole_coupling_size_MHz": 13.0, "highest_NQR_line_MHz": 6.57}, "Ga": {"Vzz_1e21_V_per_m2": -5.7, "asymmetry": 0.4, "isotope": "69Ga", "quadrupole_coupling_size_MHz": 23.6, "highest_NQR_line_MHz": 12.1}}}, "structure": {"cell": {"a": 8.01, "c": 7.446}, "sites": [["Ba", "4a", 0, 0, 0.25], ["Cu", "16l", 0.1352, 0.6352, 0.1614], ["Ga", "8h", 0.3423, 0.8423, 0]], "relaxed_in": "r²SCAN", "starting_structure": "a calculated one from the Alexandria database"}, "ground_state": {"method": "r²SCAN", "program": "dft", "energy_above_hull_meV_per_atom": 73, "magnetic_order": "none"}, "notes_on_the_results": {"notes": ["By Löwdin's projections, Cu's d orbitals hold 9.73 electrons, and dxy + dx²−y² − (dxz + dyz)/2 − dz² is +0.03, with z along the axis of Vzz. These counts move charge from anions to cations, so they compare only between sites with like neighbours, and to about 0.03 electron. A positive imbalance makes Vzz more positive, but uneven p orbitals, which aren't counted, often outweigh it.", "At Ba and Ga, a coarser mesh of k-points may change the gradient by up to a quarter, or by 0.04 × 10²¹ V/m² where it is small."]}, "run_times": {"this_property": ["r²SCAN single point with electric field gradients (14 atoms, 768 k-points): 15 s on 16 vCPUs (AMD EPYC).", "r²SCAN single point with electric field gradients (14 atoms, 360 k-points): 48 s on 4 vCPUs (Intel Xeon).", "r²SCAN single point (14 atoms, 8×8×8 k-mesh): 92 s on 4 vCPUs (Intel Xeon).", "Together these used 13 vCPU-minutes."]}}